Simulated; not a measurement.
{"formula": "La6Mg5Sn", "space_group": "Cmmm", "property": "electric field gradients and quadrupole couplings", "method": {"name": "r²SCAN", "program": "dft", "known_error": "In our tests on 74 crystals, 83 quadrupole couplings of various elements lay typically 10% from the measured ones, and within 25% four times in five, though small ones can be far off."}, "notes": ["The gradients are for atoms at rest. Vzz is the tensor's principal value of largest size. A coupling is the size of eQVzz/h, for the isotope's tabulated quadrupole moment Q (Stone, IAEA, INDC(NDS)-0833, 2021). A site's number counts its element's sites in the structure's order.", "Spin–orbit coupling is left out, which can move the gradients at and beside Sn. In our tests it moved some heavy elements' by next to nothing, and Bi's in Bi₂Se₃ by over half."], "caution": "Some of these results are doubtful; see the notes after them.", "structure": {"cell": {"a": 5.627, "b": 16.923, "c": 7.9}, "sites": [["La", "4k", 0, 0, 0.2563], ["La", "8n", 0, 0.3355, 0.2489], ["Mg", "2b", 0.5, 0, 0], ["Mg", "4i", 0, 0.1661, 0], ["Mg", "4j", 0, 0.1742, 0.5], ["Sn", "2c", 0.5, 0, 0.5]], "relaxed_in": "r²SCAN", "starting_structure": "a calculated one from the Alexandria database"}, "values": {"sites": {"La1": {"Vzz_1e21_V_per_m2": -2.32, "asymmetry": 0.98, "isotope": "139La", "quadrupole_coupling_size_MHz": 11.5, "highest_NQR_line_MHz": 2.22}, "La2": {"Vzz_1e21_V_per_m2": -3.71, "asymmetry": 0.51, "Vzz_axis": "along its bonds to Mg and Sn", "isotope": "139La", "quadrupole_coupling_size_MHz": 18.5, "highest_NQR_line_MHz": 3.85}, "Mg1": {"Vzz_1e21_V_per_m2": 1.06, "asymmetry": 0.44, "isotope": "25Mg", "quadrupole_coupling_size_MHz": 5.11, "highest_NQR_line_MHz": 1.48}, "Mg2": {"Vzz_1e21_V_per_m2": -0.29, "asymmetry": 0.5, "isotope": "25Mg", "quadrupole_coupling_size_MHz": 1.38, "highest_NQR_line_MHz": 0.396}, "Mg3": {"Vzz_1e21_V_per_m2": -0.46, "asymmetry": 0.26, "isotope": "25Mg", "quadrupole_coupling_size_MHz": 2.2, "highest_NQR_line_MHz": 0.651}, "Sn": {"Vzz_1e21_V_per_m2": 1.38, "asymmetry": 0.43}}}, "ground_state": {"method": "r²SCAN", "program": "dft", "energy_above_hull_meV_per_atom": 27, "magnetic_order": "none"}, "notes_on_the_results": {"notes": ["At Mg1, Mg2, Mg3 and Sn, a coarser mesh of k-points may change the gradient by up to a quarter, or by 0.04 × 10²¹ V/m² where it is small.", "Where the asymmetry is near 1, Vzz's sign and axis say little."]}, "run_times": {"this_property": ["r²SCAN single point with electric field gradients, 2 runs (12 atoms): 14 s (300 k-points) and 20 s (480 k-points) on 16 vCPUs (AMD EPYC)."]}}